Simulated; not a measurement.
{"property": "binding of a point defect to a dislocation", "host": "GaAs", "host_structure": "zinc-blende", "dislocation": "perfect 60° dislocation", "burgers_vector": "1/2⟨110⟩, 4.01 Å long", "line": "⟨110⟩", "glide_plane": "{111}", "core": "As core", "form": "glide set, with a 5/7 ring and a single period (rings as seen along the line)", "defect": "Fe in place of Ga", "series": ["Substitutes for Ga, and its vacancy, at the perfect 60° dislocation (As core) in GaAs, by defect", "Fe in place of Ga at the dislocations of GaAs, by dislocation"], "definition": "The defect's energy in the perfect crystal less that at its best place found at the core, each over the same cell without it, so that a positive value means attraction. The defect is defined by the atoms added and removed, and may take any shape. The main value has the Fermi level at the middle of each method's own gap, and on each side the charge that HSE06 makes stable there, among those found. The cores' own bands keep their filling.", "cell": "A periodic cell of 576 atoms, 16.0 Å long along the line, has two straight dislocations of opposite sign. Each lies 20 Å from the nearest other, and the cell was strained to cancel its mean stress, except along the line. They were begun undissociated, and the cell is too small for widely split partials. The two cores are chemically unlike, and can carry opposite charges, which shifts each one's electrostatic potential. One dislocation takes the defect.", "method": "Plane-wave PAW DFT in our DFT code, at 0 K, with no vibrations or spin–orbit coupling. Every run has a cutoff of 330 eV (the middle of its fade, and below the program's default for many elements), with our DFT code's larger frozen core for As, and Gaussian smearing of 0.01 eV. r²SCAN relaxed the structures, at its own lattice. The values in HSE06 and a dielectric-dependent r²SCAN hybrid (8.6% exact exchange, which is 1/ε∞ in r²SCAN) are single points on those. Each supercell's energy follows our DFT code's search for lower electronic states, magnetic ones included. The reference is a perfect supercell of 576 atoms with the same length along the line. Forces are under 0.02 eV/Å, at the k-point (¼, ¼, ¼). Charged cells have Kumagai and Oba's correction, with r²SCAN's static permittivity (a mean of 13.7), and the two cells are aligned by the potential at the atoms farthest from the cores. A charge counts only where our own test finds its carriers bound to the defect, and not spread through the cell or along a core. A carrier that only a hybrid's own relaxation would trap is missed.", "search": "At the core the learned potential PET-OMat made 55 relaxations, from unlike sites and from random leaps. At each charge of the main search another learned potential relaxed 35 starts. DFT relaxed 12 structures: the lowest of those and some sites picked for their strain or bonding, and at other charges its own lowest. The perfect crystal was searched likewise, with 4 in DFT.", "known_errors": "This kind of calculation missed its small check against measurements. In Si, r²SCAN binds neutral O 44% and neutral B 90% more strongly than measured, and neutral Au 53% more weakly, though measurements average over sites. A weaker check of sites, mostly against images of nitride alloys, passed with 9 of 10: in eight cases in GaN, AlN and diamond (four from one experiment) r²SCAN puts the solute on the observed side of the core, as its size alone would, and in GaN it picks the dislocation that gathers more Al, but not the one that gathers more Mg. Binding energies in other hosts, and the charge levels, are unchecked. In 15 repeats, a cell with 1.8 times the atoms changed r²SCAN's binding by 0.025 eV (3%) on average, and by up to 0.08 eV (20%) for a charged dopant in GaAs. In 5, a longer line changed it by 0.016 eV (1%) on average. In 29 random cases, two searches from different seeds, one twice as wide and neither with exchanges of atoms, gave main values within 0.05 eV in 25. For a vacancy and an interstitial in SiC they differed by 0.6 and 0.7 eV (19 and 66%). In 6 cases the energy at some charge differed by over 0.1 eV, so the other charges and the levels are less sure. On 67 bindings in 14 semiconductors, r²SCAN in VASP differed by 0.024 eV (2%) on average, and at most by 0.18 eV (43%), for Cu in InP. That leaves out five in which VASP ended in another spin state, and those in which it gave no value. In 58 tests of r²SCAN, PBEsol and RPBE on small cells, these settings gave forces within 0.5% of those at 600 eV with the default cores.", "doubts": ["A charged defect's binding here includes the electrostatic potential of a charged line, which depends on the distance to the other core, and in a real crystal on its screening."], "charge": {"at_the_core": -1, "in_the_perfect_crystal": -1}, "binding_energy_eV": {"r²SCAN": 0.33, "HSE06": 0.42, "dielectric-dependent r²SCAN hybrid": 0.4}, "agreement": "All find attraction. They span 0.09 eV, or 23% of their mean size.", "by_charge": {"+1": {"r²SCAN at the core": "4 As at 2.40–2.49 Å, 4.0 μB", "r²SCAN in the perfect crystal": "leaves holes in a band"}, "0": {"r²SCAN at the core": "5 As at 2.41–2.85 Å, 5.0 μB", "r²SCAN in the perfect crystal": "4 As at 2.43 Å, 5.0 μB", "binding_eV": {"r²SCAN": 0.34, "HSE06": 0.37}}, "−1": {"r²SCAN at the core": "4 As at 2.47–2.59 Å, 4.0 μB", "r²SCAN in the perfect crystal": "4 As at 2.42 Å, 4.0 μB", "binding_eV": {"r²SCAN": 0.33, "HSE06": 0.42}}, "−2": {"r²SCAN at the core": "not calculated", "r²SCAN in the perfect crystal": "4 As at 2.37 Å, 3.0 μB, and metastable, as freeing carriers to a band gains 0.41 eV"}}, "charge_levels": {"about": "Transitions between the charges that count, in eV above the perfect crystal's valence edge, so with no shallow, hydrogen-like ones. HSE06 has only the charges that r²SCAN makes stable in or near its gap, at the core or in the crystal. The core's are given only within the window in which the clean core stays neutral, as judged by the clean array's bands and by opening or forming a bond to trap two carriers, with like trials of one. Here it's narrowed by a deeper trap, which separate runs found by relaxing a guest's charged form without the guest.", "r²SCAN": {"crystal's_gap": 0.96, "in_the_perfect_crystal": {"0/−1": 0.48}, "window": [0.16, 0.72], "at_the_core": {"+1/0": 0.42, "0/−1": 0.48}, "binding_eV_with_the_Fermi_level_at_the_window's_ends": [0.6, 0.33]}, "HSE06": {"crystal's_gap": 1.36, "in_the_perfect_crystal": {"0/−1": 0.36}, "window": [0.39, 1.08], "at_the_core": {"+1/−1": 0.62}, "binding_eV_with_the_Fermi_level_at_the_window's_ends": [0.88, 0.42]}}, "by_place": {"about": "r²SCAN's binding at each unlike place that it relaxed, with the charge 0 there and in the perfect crystal.", "columns": ["x from the core's middle (Å)", "y", "the clean site's volume (% over the crystal's)", "nearest atoms", "binding (eV)"], "rows": [[-2.2, 0.6, -1.8, "5 As at 2.41–2.85 Å", 0.34], [2.7, 0.7, 0.4, "4 As at 2.34–2.47 Å, with 3 μB, for 5 in the crystal", 0.15], [0.7, 3.8, 10.9, "4 As at 2.46–2.58 Å", 0.11], [-8.6, 10.6, 0.2, "4 As at 2.43 Å", 0.01, "between the dislocations"], [1.1, -2.8, -6.3, "4 As at 2.37–2.41 Å, with 3 μB, for 5 in the crystal", -0.24]]}, "structures_in_r²SCAN": {"about": "Of the main states. Atoms are given in Å from the guest, with z along the line, and at the core y normal to {111}. The crystal's nearest neighbours are 2.45 Å apart. A Löwdin charge depends on its basis, and suits only a comparison of the two places.", "clean_core": {"period_ang": 4.01, "in_8.02_ang_of_line": {"rings_of_3_4_5_or_7_atoms": {"5": 2, "7": 6}, "atoms_without_their_four_usual_neighbours": {"As bonded to 1 As and 2 Ga": 2, "As bonded to 1 As and 3 Ga": 2}}, "shortest_and_longest_bonds_ang": {"Ga–As": [2.38, 2.63], "As–As": [2.46, 2.46]}, "least_and_greatest_bond_angle_deg": [83, 137]}, "at_the_core": {"ang_from_the_core's_middle": 3.8, "side": "away from the extra half-plane (stretched)", "clean_site's_Voronoi_volume_percent_over_the_crystal's": 10.9, "clean_site's_neighbours": {"As": 4}, "electron's_potential_energy_at_the_clean_site_over_the_far_atoms'_eV": -0.2, "nearest_atoms": "4 As at 2.47–2.59 Å", "ang_off_its_site": 0.08, "host_atoms_that_moved_over_0.3_bonds": 0, "Lowdin_charge_e": 0.99, "moment_added_to_the_cell_muB": 4.0, "guest's_Hirshfeld_moment_muB": 3.44, "charge_correction_eV": 0.05, "atoms": ["Fe 0.00 0.00 0.00", "As 1.39 -0.71 -1.91", "As 1.41 -0.72 1.97", "As 0.02 2.54 -0.04", "As -2.49 -0.69 -0.16", "Ga 0.11 0.02 3.95", "Ga 0.11 0.01 -3.98", "Ga -3.65 0.19 1.82", "Ga 1.87 -3.15 -1.88", "Ga -1.13 3.47 1.91", "Ga 3.69 0.20 -1.88", "As -0.14 -4.05 -0.92", "Ga -1.13 3.47 -2.03", "Ga 2.32 3.49 0.04", "Ga -3.66 0.19 -2.14", "Ga 1.89 -3.14 2.15", "Ga 3.69 0.20 2.15"]}, "in_the_perfect_crystal": {"nearest_atoms": "4 As at 2.42 Å", "ang_off_its_site": 0.0, "host_atoms_that_moved_over_0.3_bonds": 0, "Lowdin_charge_e": 0.96, "moment_added_to_the_cell_muB": 4.0, "guest's_Hirshfeld_moment_muB": 3.33, "charge_correction_eV": 0.05, "atoms": ["Fe 0.00 0.00 0.00", "As 1.15 -0.81 1.97", "As -0.01 2.42 0.00", "As -2.29 -0.80 0.00", "As 1.15 -0.81 -1.97", "Ga 0.02 -0.02 3.98", "Ga -2.32 -3.24 0.00", "Ga 2.28 3.26 0.00", "Ga 0.03 -0.02 -3.98", "Ga -3.47 -0.02 1.97", "Ga -1.14 3.28 1.97", "Ga -3.47 -0.02 -1.98", "Ga -1.14 3.28 -1.98", "Ga 3.45 -0.02 2.01", "Ga 1.17 -3.25 2.01", "Ga 3.45 -0.02 -2.02", "Ga 1.17 -3.24 -2.02"]}}, "run_times": ["r²SCAN relaxation of the host alone in the dipole's cell, with a search for lower electronic states, in our DFT code (576 atoms): 45 s on one H200.", "a search of a defect's sites and shapes, with the learned potential PET-OMat, 2 runs (576 atoms): 159 to 202 s each on 16 vCPUs (AMD EPYC).", "r²SCAN relaxation of the defect in the dipole's cell, with a search for lower electronic states, in our DFT code, 12 runs (576 atoms): 114 to 234 s each on one H100.", "relaxations with a learned potential, and not DFT, 7 runs (576 atoms): 3 to 9 s each on one shared H100.", "r²SCAN relaxation of the host after the guest has left, in the dipole's cell, with a search for lower electronic states, in our DFT code (576 atoms): 61 s on one H100.", "HSE06 single point of the defect in the dipole's cell, with a search for lower electronic states, in our DFT code, 3 runs (576 atoms): 531 to 1,227 s each on one H100.", "HSE06 single point of the host alone in the dipole's cell, with a search for lower electronic states, in our DFT code (576 atoms): 92 s on one H200.", "r²SCAN relaxation of carriers that the clean core traps, in the dipole's cell, with a search for lower electronic states, in our DFT code (576 atoms): 54 s on one H200.", "r²SCAN relaxation of carriers that the clean core traps, in the dipole's cell, with a search for lower electronic states, in our DFT code, 7 runs (576 atoms): 51 to 119 s each on one H100.", "dielectric-dependent r²SCAN hybrid single point of the defect in the dipole's cell, with a search for lower electronic states, in our DFT code (576 atoms): 1,027 s on one H100.", "dielectric-dependent r²SCAN hybrid single point of the host alone in the dipole's cell, with a search for lower electronic states, in our DFT code (576 atoms): 111 s on one H200.", "r²SCAN relaxation of the host alone in the perfect supercell, with a search for lower electronic states, in our DFT code (576 atoms): 41 s on one H100.", "r²SCAN relaxation of the defect in the perfect supercell, with a search for lower electronic states, in our DFT code, 3 runs (576 atoms): 116 to 162 s each on one H200.", "r²SCAN relaxation of the defect in the perfect supercell, with a search for lower electronic states, in our DFT code (576 atoms): 129 s on one H100.", "HSE06 single point of the defect in the perfect supercell, with a search for lower electronic states, in our DFT code, 2 runs (576 atoms): 608 to 630 s each on one H200.", "HSE06 single point of the host alone in the perfect supercell, with a search for lower electronic states, in our DFT code (576 atoms): 87 s on one H200.", "dielectric-dependent r²SCAN hybrid single point of the defect in the perfect supercell, with a search for lower electronic states, in our DFT code (576 atoms): 501 s on one H200.", "dielectric-dependent r²SCAN hybrid single point of the host alone in the perfect supercell, with a search for lower electronic states, in our DFT code (576 atoms): 114 s on one H200."]}